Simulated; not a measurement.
{"material": "amorphous La₈₄Al₁₆ oxide", "family": "amorphous high-κ oxides", "design": {"base": "La", "second": "Al", "second_percent": 16, "third": null, "third_percent": 0, "fourth": null, "fourth_percent": 0, "nitrogen": 0}, "nominal_atomic_percent": {"Al": 6.4, "La": 33.6, "O": 60.0}, "method": "One cell of this glass, which learned potentials quenched from the melt and DFT then relaxed. One cell's values scatter about the glass's. Springs kept the hot anions from pairing. So fast a quench leaves more disorder than a real glass has, and the composition may really crystallise or unmix. VASP then calculated the cells in r²SCAN+rVV10 at one k-point, without spin. A cell counts as relaxed if no force is over 0.15 eV/Å. A learned potential proposes how the ions follow a strain or a field, and directions in which it slides are pinned. That can leave one cell's modulus a fifth too high. The moduli are Voigt's averages, an upper bound. Neighbours are counted within 1.32 times the cation's usual distance to its three nearest anions, and their means are over the cations. The mean bond length averages each kind of bond's median. The formation energy is from the elements' crystals and molecules, whose runs had their own cutoff and k-meshes, with no correction. The electrons' responses are plain r²SCAN's. The spectrum is of independent electrons on a finer mesh, with the empty bands raised by HSE06's shift. Tauc's line is fitted where α is 30,000 to 200,000 per cm, and no gap is given where it ends well below the cells' lowest transitions. The index is at 633 nm, from ε∞ in a finite field, with that spectrum's dispersion.", "check_against_measurements": {"summary": "Against measurements on dense films and bulk glasses of oxides and oxynitrides, this method's mean error, and its root-mean-square error in a change, were: density 1% low and 5% (45 cases); Young's modulus 18% low and 21% (29 cases); index 1% high and 3% (34 cases); dielectric constant κ 3% low and 37% (76 cases); Tauc gap 13% low and 23% (31 cases, and 1 with no value). Over amorphous materials of all sorts, they were 1% high and 2% for 50 bond lengths, and 1% high and 13% for 53 coordination numbers. No formation energy or thermal conductivity was compared.", "properties": {"density": {"bar": "met", "least_change_taken_as_resolved": "12%"}, "Young's modulus": {"bar": "missed, with an error in a change of 21% (23% among films), against a bar of 11% and 64% for predicting no change", "least_change_taken_as_resolved": "26%"}, "refractive index": {"bar": "missed, with an error in a change of 4.1% among films, against a bar of 3.5% and 19% for predicting no change", "least_change_taken_as_resolved": "7%"}, "dielectric constant κ": {"bar": "missed, with an error in a change of 37% (45% among films), against a bar of 15% and 90% for predicting no change", "least_change_taken_as_resolved": "57%"}, "Tauc gap": {"bar": "missed, with an error in a change of 23%, against a bar of 9% and 39% for predicting no change", "least_change_taken_as_resolved": "26%"}, "mean bond length": {"bar": "missed, with an error in a change of 2.7% among films, against a bar of 2% and 22% for predicting no change", "least_change_taken_as_resolved": "4%"}, "mean coordination number": {"bar": "missed, with an error in a change of 13% (15% among films), against a bar of 10% and 69% for predicting no change", "least_change_taken_as_resolved": "17%"}}}, "known_limit": "In the comparison with measurements, five of nine films with much La or Zr had a calculated κ of 1.6 to 1.8 times the measured one, though two of LaLuO₃ had a third too little. So a rise in κ that comes from adding either may not be real.", "atoms_in_the_cell": {"Al": 6, "La": 34, "O": 60}, "density_g_per_cm3": 6.08, "youngs_modulus_gpa": 97.415, "mean_coordination": 6.3, "mean_bond_length_angstrom": 2.406, "formation_energy_ev_per_atom": -3.626, "static_dielectric_constant": 23.952, "refractive_index": 2.06, "tauc_gap_ev": 4.909, "bulk_modulus_gpa": 93.845, "shear_modulus_gpa": 36.705, "electronic_dielectric_constant": 4.113, "hse06_gap_between_levels_at_gamma_ev": 4.815, "failures": [], "structure_from_the_learned_potential": {"cubic_cell_side_angstrom": 11.687, "positions_angstrom": {"Al": [[7.539, 1.707, 3.386], [0.027, 3.016, 5.906], [3.732, 6.378, 3.619], [2.503, 1.322, 6.682], [10.597, 9.702, 3.435], [2.351, 1.858, 0.85]], "La": [[3.575, 5.223, 11.574], [0.529, 6.743, 5.512], [7.833, 11.579, 8.605], [6.532, 4.58, 9.438], [10.517, 9.726, 10.871], [9.427, 2.92, 8.648], [5.649, 2.371, 6.12], [10.967, 6.074, 8.904], [5.672, 8.702, 10.291], [11.449, 0.902, 2.467], [4.59, 0.726, 2.8], [0.867, 7.138, 1.665], [8.2, 4.774, 6.037], [6.018, 4.318, 2.443], [4.054, 10.424, 7.639], [4.936, 6.987, 6.509], [8.468, 2.033, 0.126], [2.011, 7.975, 9.56], [2.558, 10.518, 0.052], [10.284, 4.479, 3.081], [6.749, 10.139, 5.254], [4.872, 8.599, 2.037], [8.421, 6.295, 0.114], [4.697, 1.451, 9.883], [8.309, 7.926, 8.068], [9.41, 1.074, 5.598], [2.39, 3.677, 4.024], [8.049, 10.511, 1.673], [0.462, 0.992, 9.24], [2.176, 9.841, 4.439], [11.051, 9.998, 7.111], [11.538, 3.937, 11.442], [7.969, 7.275, 3.729], [2.312, 4.272, 7.996]], "O": [[1.445, 6.031, 10.799], [3.285, 2.843, 6.32], [2.872, 7.81, 3.13], [1.15, 0.754, 0.137], [8.995, 0.813, 3.014], [3.275, 5.885, 5.214], [7.211, 7.476, 5.944], [3.298, 10.442, 2.214], [7.833, 3.258, 4.148], [0.619, 10.255, 9.227], [1.422, 6.396, 7.941], [10.473, 2.752, 1.457], [10.498, 10.313, 1.744], [8.973, 4.249, 10.754], [0.065, 8.386, 3.566], [4.718, 2.853, 3.85], [10.096, 3.342, 6.381], [6.063, 10.361, 2.93], [10.201, 0.7, 7.898], [8.606, 10.764, 6.385], [8.308, 11.33, 11.198], [10.711, 5.768, 1.091], [11.316, 10.971, 4.461], [8.088, 5.475, 2.308], [0.996, 4.431, 6.02], [11.544, 2.557, 4.21], [4.088, 8.014, 8.547], [3.816, 7.975, 11.596], [0.195, 3.727, 9.009], [0.783, 5.44, 3.377], [7.831, 2.168, 7.04], [3.911, 1.148, 0.461], [5.526, 0.54, 7.73], [10.587, 7.669, 7.213], [2.78, 1.016, 8.426], [6.513, 9.582, 8.211], [9.695, 6.078, 4.722], [9.913, 7.531, 10.371], [3.631, 5.157, 2.342], [4.2, 3.9, 9.599], [4.254, 10.68, 10.104], [2.104, 3.464, 0.282], [5.494, 6.736, 3.576], [6.651, 1.874, 1.882], [7.028, 2.172, 9.896], [5.978, 4.907, 0.158], [0.925, 8.866, 11.666], [10.391, 1.814, 10.503], [1.414, 8.979, 6.328], [5.99, 4.764, 7.018], [2.197, 1.702, 2.594], [6.945, 6.867, 9.747], [8.868, 9.388, 3.733], [7.104, 8.39, 0.949], [6.669, 0.768, 4.611], [8.827, 5.324, 8.15], [4.597, 9.194, 5.653], [9.407, 9.81, 8.861], [3.111, 0.037, 5.674], [0.788, 1.661, 6.73]]}}, "structure_relaxed_by_dft": {"cubic_cell_side_angstrom": 11.687, "positions_angstrom": {"Al": [[7.532, 1.713, 3.379], [0.024, 3.018, 5.898], [3.745, 6.369, 3.633], [2.505, 1.323, 6.68], [10.603, 9.713, 3.433], [2.343, 1.847, 0.839]], "La": [[3.572, 5.209, 11.572], [0.538, 6.75, 5.502], [7.827, 11.573, 8.622], [6.537, 4.576, 9.439], [10.522, 9.755, 10.876], [9.434, 2.919, 8.63], [5.644, 2.374, 6.126], [10.966, 6.081, 8.906], [5.666, 8.683, 10.295], [11.452, 0.913, 2.473], [4.573, 0.725, 2.804], [0.878, 7.137, 1.658], [8.203, 4.78, 6.024], [6.019, 4.323, 2.434], [4.046, 10.414, 7.642], [4.928, 6.97, 6.517], [8.463, 2.053, 0.126], [2.007, 7.966, 9.557], [2.546, 10.52, 0.052], [10.293, 4.48, 3.089], [6.741, 10.136, 5.264], [4.872, 8.583, 2.05], [8.425, 6.323, 0.125], [4.689, 1.451, 9.886], [8.315, 7.938, 8.057], [9.397, 1.062, 5.584], [2.394, 3.674, 4.018], [8.044, 10.525, 1.676], [0.465, 0.996, 9.245], [2.197, 9.84, 4.442], [11.068, 10.006, 7.111], [11.534, 3.955, 11.445], [7.993, 7.278, 3.744], [2.31, 4.258, 7.985]], "O": [[1.443, 6.028, 10.812], [3.287, 2.846, 6.319], [2.875, 7.803, 3.166], [1.133, 0.749, 0.136], [8.992, 0.824, 3.011], [3.28, 5.859, 5.222], [7.211, 7.445, 5.953], [3.286, 10.434, 2.22], [7.826, 3.262, 4.143], [0.637, 10.275, 9.232], [1.429, 6.386, 7.945], [10.473, 2.759, 1.455], [10.505, 10.33, 1.744], [8.971, 4.272, 10.756], [0.065, 8.392, 3.565], [4.712, 2.85, 3.841], [10.082, 3.327, 6.341], [6.057, 10.354, 2.926], [10.217, 0.7, 7.889], [8.611, 10.735, 6.385], [8.298, 11.342, 11.2], [10.703, 5.792, 1.101], [11.307, 10.98, 4.472], [8.081, 5.478, 2.318], [0.977, 4.443, 6.005], [11.557, 2.546, 4.204], [4.086, 7.977, 8.562], [3.818, 7.957, 11.618], [0.181, 3.736, 9.002], [0.793, 5.435, 3.356], [7.824, 2.17, 7.053], [3.905, 1.139, 0.455], [5.516, 0.536, 7.725], [10.604, 7.683, 7.212], [2.78, 1.021, 8.426], [6.497, 9.573, 8.203], [9.711, 6.083, 4.727], [9.934, 7.547, 10.379], [3.635, 5.165, 2.34], [4.196, 3.904, 9.587], [4.248, 10.661, 10.107], [2.09, 3.451, 0.272], [5.505, 6.727, 3.591], [6.646, 1.862, 1.875], [7.015, 2.169, 9.9], [5.957, 4.903, 0.157], [0.921, 8.862, 11.671], [10.379, 1.816, 10.495], [1.438, 8.994, 6.35], [5.989, 4.754, 7.025], [2.194, 1.695, 2.585], [6.961, 6.865, 9.74], [8.875, 9.387, 3.72], [7.101, 8.409, 0.934], [6.684, 0.77, 4.618], [8.841, 5.311, 8.137], [4.592, 9.19, 5.655], [9.409, 9.821, 8.868], [3.119, 0.048, 5.66], [0.798, 1.69, 6.745]]}}, "run_times": ["melt and quench on the learned potential PET-MAD-S 1.6 (with VASP's single points, to correct its pressure), 6 runs (100 atoms): 3,838 to 4,785 s each on 4 vCPUs (Intel Xeon).", "r²SCAN+rVV10 relaxation in VASP, 6 runs (100 atoms): 521 to 2,326 s each on 16 vCPUs (AMD EPYC, Intel Xeon).", "r²SCAN response to a field in VASP, 4 runs (100 atoms): 1,794 to 4,649 s each on 16 vCPUs (AMD EPYC, Intel Xeon).", "r²SCAN+rVV10 force constants in VASP, 4 runs (100 atoms): 1,650 to 4,526 s each on 16 vCPUs (AMD EPYC, Intel Xeon).", "r²SCAN+rVV10 elastic constants in VASP, 6 runs (100 atoms): 1,984 to 4,798 s each on 16 vCPUs (AMD EPYC, Intel Xeon).", "HSE06 levels in VASP, 4 runs (100 atoms): 392 to 621 s each on 16 vCPUs (AMD EPYC).", "r²SCAN optical spectrum in VASP, 4 runs (100 atoms): 1,079 to 1,886 s each on 16 vCPUs (AMD EPYC, Intel Xeon).", "r²SCAN response to a field in VASP (again, by damped steps, as the Born charges had missed their sum rule) (100 atoms): 3,095 s on 16 vCPUs (Intel Xeon)."]}